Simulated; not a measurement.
{"formula": "C8H18N4O5", "space_group": "C2", "property": "electric field gradients and quadrupole couplings", "method": {"name": "r²SCAN+rVV10", "program": "dft", "known_error": "In our tests on 74 crystals, 83 quadrupole couplings of various elements lay typically 10% from the measured ones, and within 25% four times in five, though small ones can be far off."}, "notes": ["The gradients are for atoms at rest. Vzz is the tensor's principal value of largest size. A coupling is the size of eQVzz/h, for the isotope's tabulated quadrupole moment Q (Stone, IAEA, INDC(NDS)-0833, 2021). A site's number counts its element's sites in the structure's order.", "Our tests had no ²H, and no ¹⁴N in a molecule. Where water or a CH₃, NH₃ or NH₄ group turns, a measured coupling is an average, and can be far smaller.", "The remaining notes are on the crystal's structure and ground state.", "In a crystal of molecules, the gap in r²SCAN+rVV10 was typically 35 to 45% narrower than by G₀W₀ in our tests."], "caution": "Some of these results are doubtful; see the notes after them.", "structure": {"cell": {"a": 10.275, "b": 4.696, "c": 11.491, "beta": 90.78}, "sites": [["C", "4c", 0.0256, 0, 0.6626], ["C", "4c", 0.0328, 0.1444, 0.7804], ["C", "4c", 0.0995, 0.06, 0.1718], ["C", "4c", 0.1492, 0.8945, 0.6082], ["H", "4c", 0.0264, 0.1487, 0.3957], ["H", "4c", 0.0419, 0.3747, 0.7733], ["H", "4c", 0.0617, 0.4945, 0.0385], ["H", "4c", 0.1318, 0.105, 0.9433], ["H", "4c", 0.1267, 0.7897, 0.5256], ["H", "4c", 0.1447, 0.8231, 0.8622], ["H", "4c", 0.2, 0.7416, 0.6644], ["H", "4c", 0.2148, 0.0725, 0.5919], ["H", "4c", 0.2286, 0.1216, 0.8254], ["O", "2a", 0, 0.6238, 0], ["O", "4c", 0.0597, 0.7597, 0.3177], ["O", "4c", 0.1534, 0.1855, 0.0872], ["N", "4c", 0.1401, 0.04, 0.8567], ["N", "4c", 0.1498, 0.8463, 0.23]], "relaxed_in": "r²SCAN+rVV10", "starting_structure": "a measured one from the Crystallography Open Database"}, "values": {"sites": {"C1": {"Vzz_1e21_V_per_m2": 3.68, "asymmetry": 0.21}, "C2": {"Vzz_1e21_V_per_m2": 3.31, "asymmetry": 0.27}, "C3": {"Vzz_1e21_V_per_m2": 2.35, "asymmetry": 0.27}, "C4": {"Vzz_1e21_V_per_m2": 0.88, "asymmetry": 0.19}, "H1": {"Vzz_1e21_V_per_m2": 2.56, "asymmetry": 0.03, "isotope": "2H", "quadrupole_coupling_size_MHz": 0.177, "highest_NQR_line_MHz": 0.134}, "H2": {"Vzz_1e21_V_per_m2": 2.66, "asymmetry": 0.06, "isotope": "2H", "quadrupole_coupling_size_MHz": 0.184, "highest_NQR_line_MHz": 0.141}, "H3": {"Vzz_1e21_V_per_m2": 3.49, "asymmetry": 0.11, "isotope": "2H", "quadrupole_coupling_size_MHz": 0.241, "highest_NQR_line_MHz": 0.187}, "H4": {"Vzz_1e21_V_per_m2": 2.37, "asymmetry": 0.03, "isotope": "2H", "quadrupole_coupling_size_MHz": 0.164, "highest_NQR_line_MHz": 0.124}, "H5": {"Vzz_1e21_V_per_m2": 2.73, "asymmetry": 0.04, "isotope": "2H", "quadrupole_coupling_size_MHz": 0.189, "highest_NQR_line_MHz": 0.143}, "H6": {"Vzz_1e21_V_per_m2": 3.27, "asymmetry": 0.05, "isotope": "2H", "quadrupole_coupling_size_MHz": 0.226, "highest_NQR_line_MHz": 0.172}, "H7": {"Vzz_1e21_V_per_m2": 2.72, "asymmetry": 0.04, "isotope": "2H", "quadrupole_coupling_size_MHz": 0.188, "highest_NQR_line_MHz": 0.143}, "H8": {"Vzz_1e21_V_per_m2": 2.78, "asymmetry": 0.03, "isotope": "2H", "quadrupole_coupling_size_MHz": 0.192, "highest_NQR_line_MHz": 0.146}, "H9": {"Vzz_1e21_V_per_m2": 2.03, "asymmetry": 0.01, "isotope": "2H", "quadrupole_coupling_size_MHz": 0.14, "highest_NQR_line_MHz": 0.106}, "O1": {"Vzz_1e21_V_per_m2": -12.6, "asymmetry": 0.93, "isotope": "17O", "quadrupole_coupling_size_MHz": 7.8, "highest_NQR_line_MHz": 2.09}, "O2": {"Vzz_1e21_V_per_m2": -22.5, "asymmetry": 0.9, "isotope": "17O", "quadrupole_coupling_size_MHz": 13.9, "highest_NQR_line_MHz": 3.74}, "O3": {"Vzz_1e21_V_per_m2": 12.3, "asymmetry": 0.84, "isotope": "17O", "quadrupole_coupling_size_MHz": 7.61, "highest_NQR_line_MHz": 2.06}, "N1": {"Vzz_1e21_V_per_m2": 2.82, "asymmetry": 0.67, "Vzz_axis": "towards a neighbouring C", "isotope": "14N", "quadrupole_coupling_size_MHz": 1.39, "highest_NQR_line_MHz": 1.28}, "N2": {"Vzz_1e21_V_per_m2": 11.9, "asymmetry": 0.22, "Vzz_axis": "towards a neighbouring O", "isotope": "14N", "quadrupole_coupling_size_MHz": 5.88, "highest_NQR_line_MHz": 4.73}}}, "ground_state": {"method": "r²SCAN+rVV10", "program": "dft", "energy_above_hull_meV_per_atom": 245, "magnetic_order": "none"}, "notes_on_the_results": {"notes": ["By Löwdin's projections, N1's p orbital along the axis of Vzz holds 1.25 electrons, and the two across it 1.42 each on average; N2's p orbital along the axis of Vzz holds 0.87 electrons, and the two across it 1.44 each on average. These counts move charge from anions to cations, so they compare only between sites with like neighbours, and to about 0.03 electron. In our tests such counts followed large changes of a gradient, but not always those of about 10%.", "Where the asymmetry is near 1, Vzz's sign and axis say little."]}, "run_times": {"this_property": ["r²SCAN+rVV10 single point with electric field gradients (35 atoms, 160 k-points): 16 s on 16 vCPUs (Intel Xeon).", "r²SCAN+rVV10 single point (35 atoms, 160 k-points): 33 s on 16 vCPUs (Intel Xeon).", "Together these used 13 vCPU-minutes."]}}